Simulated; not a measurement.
{"series": "The residual resistivity of silicides with Cl on sites of Si, about 3 for each 100 of all the crystal's sites", "what_changes": "the host", "about": "These values are gathered from the members' own records, and the series may have further members that aren't given here. A pair of members is compared in the methods that have both. The methods disagree on it if two put it in opposite orders, each by more than any stated margin, and it's otherwise too close to tell if one is within that margin. Signs are counted likewise. A percentage is null where the mean size is within the margin. Agreement between methods doesn't show that they're right.", "quantities": [{"quantity": "the residual resistivity, in µΩ·cm", "methods_and_checks": ["The Kubo–Greenwood formula on plane-wave DFT in VASP, with our own extrapolation from an added scattering rate η to none, in three random supercells of about 200 sites, with their atoms at rest after relaxations by a learned potential and then PBEsol. The cells' scatter leaves a value unsure by several per cent or more, in all the methods alike, so close members' order is unsure. We didn't calculate whether a crystal would hold so much disorder. We compared about 680 of our results with about 3 defects for each 100 sites, in PBEsol, with the dilute limit by another method and program, which they needn't match exactly. In hosts with ample carriers, about 530 defects with no spin gave a median of 0.99 times that limit, with four fifths between 0.78 and 1.22 times, and all between 0.3 and 2.5. Another 70 weak scatterers, whose limit is under 5 µΩ·cm, gave 0.8 to 2.3 times, and 34 that were run with spin 0.2 to 1.9. In semimetals and other hosts with few carriers, 46 gave 0.1 to 3.3 times. That leaves out the cases that we call unresolved and ten whose guests lay in another place, and no larger amount was compared. The functionals share these errors, so their spread is no bound on them. This method narrowly passed its lab check on crystals. r²SCAN (or PBEsol, for three with moments) was off by a factor of 1.32 on average, where our limit for passing is 1.35, against the measured residual resistivities of 21 crystals with 2 to 26% of vacancies or solutes. It gave 0.6 to 1.3 times the measured value, but 3.5 times for one nitride whose perfect crystal is unstable. It put in the right order all ten pairs that differ only in amount, and whose measured values differ by over 20%. None had interstitials or exchanged atoms, and none was of NiAl, TiN, Ru, Mo, Rh or Ir."], "members": [{"member": "NiSi (MnP type), with 3.1 for each 100 of all its sites, which is 6% of its Si sites", "r²SCAN": 84.7, "PBEsol": 80.2, "LDA": 79.6}, {"member": "NiSi2 (fluorite), with 2.9 for each 100 of all its sites, which is 4% of its Si sites", "note": "In the relaxation up to 7 of a cell's atoms on sites moved by over 0.6 Å, so many of its defects may have changed their form, and the name says only how they began.", "r²SCAN": 68.6, "PBEsol": 60.8, "LDA": 59.8}, {"member": "TiSi2 (C54), with 2.9 for each 100 of all its sites, which is 4% of its Si sites", "note": "In PBEsol and LDA a higher range of η moves the value by over 20%.", "r²SCAN": 43.7, "PBEsol": 41.8, "LDA": 41.7}], "agreement": {"margin": 2.0, "all methods": {"on_each_member's_sign": {"agree": 3, "disagree": 0}, "on_each_pair's_order": {"agree": 3, "disagree": 0}}, "PBEsol against r²SCAN": {"on_each_member's_sign": {"agree": 3, "disagree": 0}, "on_each_pair's_order": {"agree": 3, "disagree": 0}, "mean_difference": -4.73, "mean_absolute_difference_as_percent_of_the_mean_size": 7.2, "mean_absolute_difference_in_changes_between_members_as_percent_of_their_mean_size": 14.4}, "LDA against r²SCAN": {"on_each_member's_sign": {"agree": 3, "disagree": 0}, "on_each_pair's_order": {"agree": 3, "disagree": 0}, "mean_difference": -5.3, "mean_absolute_difference_as_percent_of_the_mean_size": 8.1, "mean_absolute_difference_in_changes_between_members_as_percent_of_their_mean_size": 16.6}}}]}